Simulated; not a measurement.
{"formula": "WMnPd6", "space_group": "P4/mmm", "property": "optical response and colour of a metal", "method": {"name": "r²SCAN", "program": "dft", "known_error": "In our tests on 21 metals, its reflectance near 633 nm missed the measured one by 4 percentage points in the median, but by 19 to 28 in copper, TiN and AuAl₂, and in an earlier test by 38 in VN."}, "notes": ["The spectrum is that of independent particles, without local fields or spin–orbit coupling. The free electrons' damping isn't calculated, but taken as 0.1 eV. The transitions between bands are smeared by 0.1 eV, and their lifetimes, which would smooth peaks and dips, are left out.", "A reflectance is a flat surface's at normal incidence, and the colour is that of its mirror reflection in daylight. They and ε are means over polarisations. The film is free-standing and has that mean ε, and the sunlight is AM1.5G. The sphere is far smaller than the wavelength, and a value for a range is a mean over photon energy.", "These are the figures of the magnetic order that is given, and can change much with that order. The plasma energy and colour can be far off if the moments are false.", "The lowest plasmon is taken as the first energy at which ε₁ rises through zero with an ε₂ under 2, or under 5 if that zero is sharp. The strongest peak of energy loss can lie far higher. Over 8 eV ε₁ often grazes zero, so the plasmon can be many eV wide, and another zero could have counted. Its energy hasn't been tested against measurement.", "The remaining notes are on the crystal's structure and ground state.", "r²SCAN can give a metal moments that are too large, or that the real one lacks, and can choose the wrong order."], "structure": {"cell": {"a": 3.9, "c": 7.83}, "sites": [["W", "1a", 0, 0, 0], ["Mn", "1b", 0, 0, 0.5], ["Pd", "1c", 0.5, 0.5, 0], ["Pd", "1d", 0.5, 0.5, 0.5], ["Pd", "4i", 0, 0.5, 0.2418]], "relaxed_in": "r²SCAN", "starting_structure": "a calculated one from the Alexandria database"}, "values": {"unscreened_plasma_energy_of_free_electrons_eV": 2.69, "least_unscreened_plasma_energy_over_polarisations_eV": 1.81, "polarisation_of_plasmon_and_onset": "across c", "lowest_plasmon_eV": 8.83, "interband_onset_eV": null, "reflectance_percent": {"450 nm": 63, "550 nm": 64, "633 nm": 64, "650 nm": 64}, "permittivity_at_633_nm": {"ε1": 0.85, "ε2": 40}, "interband_ε2": {"0.5 eV": 47, "0.75 eV": 43, "1 eV": 48, "1.25 eV": 51, "1.5 eV": 48, "2 eV": 39, "3 eV": 24, "5 eV": 6.5}, "colour_CIELAB": {"L*": 84, "a*": 0, "b*": 1, "C*": 1}, "sunlight_absorbed_by_an_opaque_piece_percent": 36, "daylight_through_a_10_nm_film_percent": 12, "width_of_hyperbolic_range_eV": 0.0, "absorption_of_a_small_sphere_in_water_um2_per_um3": {"400 to 700 nm": 8.8, "700 to 1350 nm": 2.5}, "mean_interband_ε2_from_800_to_2500_nm": 47}, "ground_state": {"method": "r²SCAN", "program": "dft", "energy_above_hull_meV_per_atom": 16, "magnetic_order": "ferromagnetic"}, "notes_on_the_results": {"notes": ["The free electrons' plasma energy is 2.69 eV (3.0 across c and 1.8 along c). The plasmon is given for light polarised across c, where the crystal conducts best. That polarisation's ε₁ first rises through zero at 0.30 eV, but with an ε₂ of 63 that is too damped to count as a plasmon. The lowest zero that is sharp, or has little loss, is the plasmon at 8.83 eV.", "Up to 8 eV, the mean ε₂ of the transitions between bands has a local peak of 51 at 1.2 eV. For light polarised across c, the ε₂ of the transitions between bands is already over 1 at 0.3 eV, the lowest energy that is looked at, so no onset is given. A clear window, in which it stays under 1 just above the plasmon, is looked for only where the plasmon lies under 5 eV.", "At 633 nm, by axis, ε is −0.36 + 39i across c and 3.3 + 41i along c.", "The absorption of a small sphere of it in water has no strong, clear peak between 0.5 and 5 eV, but rises to 80 μm² per μm³ by 5 eV. The sphere's plasmon needs ε₁ near −3.5 and a small ε₂.", "From 1.95 eV to 2.26 eV, ε₁ is negative for one polarisation and positive for another. But to count as hyperbolic it has to be larger in size than ε₂ in both, and no such range is 0.05 eV wide. Within that stretch it comes nearest at 2.02 eV, where ε is −2.7 + 39i across c and 2.8 + 39i along c."]}, "run_times": {"this_property": ["r²SCAN single point with independent-particle optics (8 atoms, 800 k-points, 400-point k-mesh for the optics, 149 bands, k·p interpolation between the k-points, spin-polarised): 3.5 min on 4 vCPUs (AMD EPYC)."]}}